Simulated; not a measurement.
{"formula": "MnPtCuZn", "space_group": "F-43m", "property": "magnetocrystalline anisotropy and orbital moments", "method": {"name": "r²SCAN with spin–orbit coupling, in the projected form, by second variation, summed by tetrahedra", "program": "dft", "known_error": "On 20 ferromagnetic metals in our tests, given their measured structures and orders, it had the measured easy direction for 16 and the anisotropy constant within a factor of two for 10, but another order can reverse its sign. r²SCAN has no unique form for spins that can tilt. On 60 random magnets with small cells, in the DFT code but with smearing, older PAW data and coarser k-meshes, the spin–orbit part in its multicollinear form, which we trust less, differed from the projected form's by a median of 21%, and had the other sign for 6. In the projected form, second variation came within 10% of self-consistent runs for 56 of the 58 of those that had both."}, "notes": ["In the calculated order, spins are opposed in half of the Mn–Mn pairs at 4.28 Å and in all at 6.05 Å. The real crystal's pattern can be another.", "With so heavy an element, second variation can be a third off a self-consistent result.", "The anisotropy is for 0 K, and includes the dipolar energy. We haven't tested the orbital moments against measurements.", "The remaining notes are on the crystal's structure and ground state.", "r²SCAN can give a metal moments that are too large, or that the real one lacks, and can choose the wrong order."], "caution": "The crystal's structure or ground state is in some doubt; see the notes after the results.", "values": {"anisotropy_constant_MJ_per_m3": 6.47, "anisotropy_energy_meV_per_magnetic_atom": 2.2, "easy_axis": "[1 −1 1]", "direction_is_clear_of_the_k_point_error": true, "orbital_moments_μB": {"spins along [1 −1 1]": {"Mn": 0.014, "Pt": 0.022, "Cu": 0.003}, "spins along [110]": {"Mn": 0.024, "Pt": 0.02, "Cu": 0.001}}}, "structure": {"cell": {"a": 6.049}, "sites": [["Mn", "4a", 0, 0, 0], ["Pt", "4c", 0.25, 0.25, 0.25], ["Cu", "4d", 0.75, 0.75, 0.75], ["Zn", "4b", 0.5, 0.5, 0.5]], "relaxed_in": "r²SCAN", "starting_structure": "a calculated one from the Open Quantum Materials Database"}, "ground_state": {"method": "r²SCAN", "program": "dft", "energy_above_hull_meV_per_atom": 45, "magnetic_order": "antiferromagnetic"}, "notes_on_the_results": {"notes": ["Spin–orbit coupling is added to the collinear state by second variation. In r²SCAN the spin moments within atomic spheres are Mn ±3.95, Pt ±0.13 μB.", "The easy axis is [1 −1 1]. Spins at right angles to it, along [110], cost 2.24 meV per magnetic atom more, so K = 6.47 MJ/m³, to within about 0.05 from the k-points and how they are summed. The order has less symmetry than the crystal, and this is for the domain whose spins are reversed by the shortest step along [101] and kept by that along [011].", "In meV per magnetic atom, the energy along [110] less that along [1 −1 1] is made of +2.37 from spin–orbit coupling in second variation with smearing, −0.04 from removing the smearing and −0.09 from the dipolar fields between the atoms (without a sample's shape). Half the change in each element's spin–orbit energy is Mn −0.19, Pt +2.31, Cu +0.09, Zn −0.01. That splits what two elements cause together equally between them, and would add up to the first part if second order were exact.", "Orbital moments are means over a site's atoms, projected on orthogonalised (Löwdin) atomic orbitals, in second variation, and positive where parallel to the atom's spin.", "The dipolar part is summed over the spin density of the run without spin–orbit coupling. It leaves out each atom's field on itself, taking an atom to be all the points that lie nearest to it.", "In its projected form, r²SCAN sees the spin density only along the direction that is being tested, so a tilt of the spins away from that direction has no exchange field.", "The finest k-mesh has 3,136 points. The directions' energies are summed on it by tetrahedra, which have no smearing but converge more slowly with the k-mesh. The density, the spin and orbital moments and the elements' shares have a Gaussian smearing of 0.1 eV. The PAW data and the cutoff, of 627 eV, are the defaults of the DFT code.", "The remaining notes are on the crystal's structure and ground state.", "In its magnetic order, a distortion shifts atoms by up to 0.02 Å, which is averaged out in the structure that is given."]}, "run_times": {"this_property": ["r²SCAN single point (8 atoms, 392 k-points, spin-polarised): 29 s on 4 vCPUs (Intel Xeon).", "NumPy and SciPy, dipolar sum over the spin density: 5 s on 4 vCPUs (Intel Xeon).", "r²SCAN single point with force-theorem magnetic anisotropy, continued from the converged state, 2 runs (8 atoms, 392 k-points, spin-polarised): 8.8 min and 12 min (3,136-point k-mesh for the non-self-consistent bands) on 4 vCPUs (Intel Xeon).", "Together these used 86 vCPU-minutes."]}}